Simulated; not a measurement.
{"formula": "Ba4Cu3Ge20", "space_group": "Pm-3n", "property": "relaxed structure and ground state", "method": {"name": "r²SCAN+D4", "program": "dft", "in_general": "The crystal is relaxed with density functional theory in a plane-wave PAW code, using r²SCAN+D4, with spin. That is r²SCAN, a meta-GGA functional, with the D4 correction for dispersion forces. DFT starts from a learned potential's guess (PET-MAD or PET-OMat) where that lies near the starting structure, and from the starting structure too where the guess goes far. A few collinear magnetic orders are tried wherever a moment survives, and the relaxation keeps the starting symmetry unless such an order lowers it. All this is at 0 K, for perfectly ordered crystals, without zero-point energy, spin–orbit coupling or a Hubbard U. D4 adds an attraction between pairs of atoms, whose strength goes by their elements, their numbers of neighbours and their estimated charges, and a term for triples. For many elements the pairs' strength can change abruptly with the number of neighbours, which put steps of up to 40 meV per atom in the energies of their measured crystals as we scaled the cells. Such steps turned up with Be, Na, Mg, K, Ca, Cr, Mn, Fe, Co, Ni, Rb, Sr, Tc, Ru, Pd, In, Sn, Cs, Ba, Eu, Re, Os, Tl and Pb, though seldom with some of them. Smaller ones, of up to about 7 meV per atom, also turned up with some of the other elements, most often Mo and W."}, "notes": ["The dispersion term of r²SCAN+D4 can change abruptly with an atom's number of neighbours. As we scaled measured crystals' cells, this put steps of up to 10 meV per atom in the energies of some with Ba. We didn't check this crystal or its elements' references for such a step. One could make its cell and energy wrong."], "structure": {"cell": {"a": 10.646}, "sites": [["Ba", "2a", 0, 0, 0], ["Ba", "6c", 0.25, 0, 0.5], ["Cu", "6d", 0.25, 0.5, 0], ["Ge", "16i", 0.1832, 0.1832, 0.1832], ["Ge", "24k", 0, 0.1197, 0.3165]], "relaxed_in": "r²SCAN+D4", "starting_structure": "a measured one from the Crystallography Open Database", "before_relaxation": {"space_group": "Pm-3n", "cell": {"a": 10.676}, "sites": [["Ba", "2a", 0, 0, 0], ["Ba", "6c", 0.25, 0, 0.5], ["Cu", "6d", 0.25, 0.5, 0], ["Ge", "16i", 0.1832, 0.1832, 0.1832], ["Ge", "24k", 0, 0.1194, 0.3148]]}}, "values": {"volume_Å3_per_atom": 22.34, "density_g_per_cm3": 6.03, "formation_energy_eV_per_atom": -0.318, "band_gap_eV": 0.0, "magnetic_order": "none"}, "measured": ["Measured at an unlisted temperature: a = 10.676 Å (Johnsen et al., Chemistry of Materials 18, 4633, 2006; COD 4002394). The relaxed volume is 0.8% smaller. In the measured cell, the relaxed fractional coordinates put every atom within 0.02 Å of its measured place."], "notes_on_the_results": {"notes": ["Relaxed Ba₄Cu₃Ge₂₀: space group Pm-3n, 54 atoms in the primitive cell, 22.34 Å³ per atom, 6.03 g/cm³", "Neighbours: Ba1 has 20 Ge (8 at 3.38 and 12 at 3.60 Å). Ba2 has 20 Ge (8 at 3.54, 8 at 3.96 and 4 at 4.11 Å) and 4 Cu at 3.76 Å. Cu has 4 Ge at 2.40 Å and 4 Ba at 3.76 Å. Ge1 has 4 Ge (1 at 2.46 and 3 at 2.51 Å), 4 Ba (1 at 3.38 and 3 at 3.96 Å) and 3 Cu at 3.96 Å [6 more Ge at 3.90 to 3.97 Å]. Ge2 has 1 Cu at 2.40 Å, 3 Ge (2 at 2.51 and 1 at 2.55 Å) and 4 Ba (2 at 3.54, 1 at 3.60 and 1 at 4.11 Å) [7 more Ge at 3.91 to 4.03 Å].", "Formation energy: −0.318 eV per atom, from bcc Ba (space group Im-3m), fcc Cu (space group Fm-3m) and Ge (space group Fd-3m).", "Magnetism: no moments survive from a start with parallel spins.", "Band gap (r²SCAN+D4): none, so it is a metal. Its Fermi level lies about 0.1 eV below a gap of about 0.4 eV, with 2 holes between them for every 54 atoms. The density of states at the Fermi level, averaged over about 0.1 eV, is 0.31 per eV per atom."]}, "run_times": {"this_calculation": ["The learned potential PET-MAD, first guess at the structure, which DFT may not use (54 atoms): 14 s on 4 vCPUs (AMD EPYC).", "r²SCAN+D4 single point, 4 runs (54 atoms): from 13 s (32 k-points, light settings) to 34 s (3×3×3 k-mesh, spin-polarised) on 16 vCPUs, summing to 1.7 min.", "r²SCAN+D4 relaxation (54 atoms, 32 k-points, 5 steps): 60 s on 16 vCPUs (AMD EPYC).", "r²SCAN+D4 single point with band energies (54 atoms, 54 k-points, bands at 19 k-points): 1.8 min on 16 vCPUs (Intel Xeon).", "Together these used 74 vCPU-minutes."]}}